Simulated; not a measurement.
{"formula": "Cd2Ta2O7", "space_group": "Fd-3m", "property": "electronic permittivity and Born charges", "method": {"name": "HSE06 perturbation theory, with the ions held, on the structure from r²SCAN", "program": "dft", "known_error": "In our tests of HSE06 on 19 crystals without moments, the electronic permittivity was typically 2% from the measured one, and at worst 35% too low."}, "notes": ["The indices and the reflectance, at normal incidence, hold well below the gap and above the vibrations, and the polarisability is by Clausius and Mossotti's relation.", "Tensors have x along a and y in the plane of a and b, and a Born tensor is that of the atom at its site's listed position, with a row for each direction of the field. An element's sites are numbered in the structure's order.", "The structure's stability wasn't tested in HSE06.", "The values leave out spin–orbit coupling.", "The remaining notes are on the crystal's structure and ground state.", "The gap in r²SCAN is typically 20 to 30% too narrow, by our tests."], "values": {"electronic_permittivity": 4.73, "refractive_index": 2.17, "principal_refractive_indices": [2.174, 2.174, 2.174], "birefringence": 0.0, "reflectance_below_the_gap": 0.137, "electronic_polarisability_Å3_per_formula_unit": 18.5, "electronic_permittivity_tensor": [[4.73, 0, 0], [0, 4.73, 0], [0, 0, 4.73]], "born_charges_e": [{"site": "Cd", "mean": 2.55, "tensor": [[2.55, 0.06, 0.06], [0.06, 2.55, 0.06], [0.06, 0.06, 2.55]]}, {"site": "Ta", "mean": 7.73, "tensor": [[7.73, 0.37, 0.37], [0.37, 7.73, 0.37], [0.37, 0.37, 7.73]]}, {"site": "O1", "mean": -2.0}, {"site": "O2", "mean": -3.09, "tensor": [[-2.2, 0, 0], [0, -3.54, -2.03], [0, -2.03, -3.54]]}]}, "structure": {"origin_choice": 2, "cell": {"a": 10.391}, "sites": [["Cd", "16c", 0, 0, 0], ["Ta", "16d", 0.5, 0.5, 0.5], ["O", "8a", 0.125, 0.125, 0.125], ["O", "48f", 0.4321, 0.125, 0.125]], "relaxed_in": "r²SCAN", "starting_structure": "a measured one from the Crystallography Open Database"}, "ground_state": {"method": "r²SCAN", "program": "dft", "energy_above_hull_meV_per_atom": 0, "magnetic_order": "none"}, "run_times": {"this_property": ["HSE06 single point (22 atoms, 2×2×2 k-mesh): 10 s on 16 vCPUs (Intel Xeon).", "HSE06 DFPT permittivity and Born charges with their ground state (22 atoms, 2×2×2 k-mesh, further k-points of its own for the field's response): 61 s on 16 vCPUs (Intel Xeon).", "Together these used 19 vCPU-minutes."]}}